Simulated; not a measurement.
{"formula": "GeSeS", "space_group": "P2_1/c", "property": "point defect", "of": {"defect": "N on Se's site"}, "method": {"name": "r²SCAN+rVV10 supercell at one k-point, searched from several starting structures in PBEsol, corrected for its size, and set against HSE06's band edges", "program": "VASP 6.6.1, with our DFT code for the band edges and the permittivity, and pydefect 0.10.1 for the correction", "known_error": "Twenty-four acceptors' levels were 0.26 eV from measured ones on average, and mostly too deep; formation energies were 0.5 eV off for Schottky and Frenkel pairs, nearly all in halides, and a like calculation of neutral oxygen vacancies was 0.8 eV off."}, "notes": ["Charges from +1 to −1 were calculated, in a supercell of 48 atoms whose images lie 11.5 Å apart. There, at one mean-value k-point, away from Γ, VASP relaxed nine defect structures with PBEsol, and then, with r²SCAN+rVV10, the best at each charge that the defect held. A relaxation stops, often at its first step in the second functional, once it is predicted to gain under 4 meV more in the first or 8 meV in the second, and that gain is counted. One that runs out of steps may have up to 50 meV left. The size correction (after Kumagai and Oba) uses a static permittivity of 5.7 to 8.2 by axis.", "N₂ is taken as no richer than at 1000 K and 1 bar, and all else is at 0 K.", "The remaining notes are on the crystal's structure and ground state.", "The gap in r²SCAN+rVV10 is typically 20 to 30% too narrow, by our tests."], "caution": "Some of these results are doubtful; see the notes after them.", "values": {"host_band_gap_eV": 2.61, "stable_charges": [0, -1], "transition_levels": [{"charges": "0/-1", "above_valence_band_eV": 1.08, "below_conduction_band_eV": 1.53}], "formation_energy_with_fermi_level_at_valence_band_top_eV": {"+1": 4.29, "0": 3.37, "-1": 4.45}, "formation_energy_with_fermi_level_in_mid_gap_eV": 3.15, "growth_for_these_energies": {"favours_the_defect": "most", "chemical_potentials_from_elements_at_0_K_eV": {"N": -1.03, "Se": -0.42}, "in_equilibrium_with": ["the phases into which the crystal would decompose, in its place", "N₂ gas at 1000 K and 1 bar", "solid GeSe₂ from the Materials Project", "solid GeSe from Alexandria"]}, "unpaired_electrons": {"0": 1, "-1": 0}, "capture_of_a_carrier": {"charge_before": 0, "captures": "electron", "zero_phonon_line_eV": 1.53, "relaxation_energy_eV": 0.46, "mean_phonon_energy_meV": 43, "huang_rhys_factor": 10.7, "classical_barrier_to_nonradiative_capture_eV": 0.62, "emission_peak_if_radiative_eV": 1.07, "emission_width_at_300_K_eV": 0.4}}, "structure": {"cell": {"a": 6.207, "b": 8.434, "c": 5.989, "beta": 99.86}, "sites": [["Ge", "4e", 0.1269, 0.1388, 0.1275], ["Se", "4e", 0.2529, 0.6076, 0.5073], ["S", "4e", 0.2533, 0.1385, 0.4985]], "relaxed_in": "r²SCAN+rVV10", "starting_structure": "a calculated one, made by putting other elements into a structure from the Materials Project or the Crystallography Open Database and relaxing it with the learned potential PET-OMat"}, "ground_state": {"method": "r²SCAN+rVV10", "program": "our DFT code", "energy_above_hull_meV_per_atom": 7, "magnetic_order": "none"}, "notes_on_the_results": {"notes": ["Aligned by the mean electrostatic potential, HSE06's valence-band top lies 0.32 eV below r²SCAN+rVV10's, and its conduction-band bottom 0.32 eV above r²SCAN+rVV10's, whose gap is 1.97 eV with the supercell's settings. Unless it is said below, a deep level stays put while those edges move, so its depth changes by that edge's shift.", "At a charge of −1, it has 2 Ge at 1.82 Å, where Se had 2 Ge at 2.37 Å, and lies 0.5 Å off the site. At a charge of 0, with one unpaired electron and 77% of the atoms' spin on one N, it has 2 Ge at 1.89 Å, where Se had 2 Ge at 2.37 Å, and lies 0.8 Å off the site.", "These energies put the crystal 7 meV per atom above its competing phases of other formulas, which is within the functional's error, so it is taken as level with them, which narrows the chemical potentials' range or fixes them.", "At a charge of 0 the defect can capture an electron from the conduction-band bottom, which frees 1.53 eV. The atoms then move, by 3.7 amu^½ Å in mass-weighted distance, and give 0.46 eV to phonons, so the emission peaks at 1.07 eV. Of that relaxation, 0.08 eV is the correction for the cell's size, mostly for the ions' polarisation beyond it. The motion and its forces are only those within the cell. By the forces that set off that motion, the phonons' mean energy is 43 meV, and so the Huang–Rhys factor is 11. That makes the band 0.33 eV wide at half its height in the cold, and 0.40 eV at 300 K. The two states' parabolas cross 0.62 eV up, which is the classical barrier to capture without light. Any error in HSE06's gap passes into these energies. Stiff modes rule the phonons' mean energy, so the Huang–Rhys factor is a lower bound. In our tests in GaN, this method's emission peaks were 0.15 to 0.9 eV too low.", "At a charge of +1, where it isn't stable, the last carriers may be the band's own, which only so small a cell holds near the defect. Only the nearest neighbours are listed, so longer bonds may be left out. HSE06 often makes so wide a gap too narrow, by a few tenths of an eV or, in the widest, by over 2 eV, so levels may lie further from one edge or both than is given, and one just inside the true gap may be missed. The edges' error also passes into the formation energies of charged states, and of those with a shallow or localised carrier."]}, "run_times": {"this_property": ["Our DFT code, r²SCAN single point, 2 runs (12 atoms): 9 s (36 k-points) and 17 s (126 k-points) on 4 vCPUs (AMD EPYC).", "Our DFT code, r²SCAN single point with band energies, 2 runs (12 atoms, 36 k-points): 8 s (bands at 56 k-points) and 12 s (bands at 95 k-points) on 16 vCPUs (AMD EPYC).", "Our DFT code, r²SCAN single point with band energies, 3 runs (12 atoms): from 13 s (36 k-points, bands at 30 k-points) to 17 s (60 k-points, bands at 4 k-points) on 4 vCPUs (AMD EPYC), summing to 46 s.", "Our DFT code, HSE06 single point with band energies (12 atoms, 45 k-points, bands at 6 k-points): 2.6 min on 16 vCPUs (AMD EPYC).", "Our DFT code, r²SCAN DFPT Γ-point phonons, permittivity and Born charges with their ground state (12 atoms, 60 k-points, further k-points of its own for the field's response): 53 s on 16 vCPUs (AMD EPYC).", "pydefect, finite-size charge corrections, 10 runs: 2 to 3 s each on 4 vCPUs (AMD EPYC), summing to 26 s.", "Its runs, timed or not, include those on the perfect crystal, and any on an element, but not those behind its hull of competing phases."]}}